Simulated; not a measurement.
{"step": "CH3CH* → CH2CH* + H*", "face": "CoSi(100)", "about": "Part of a network of reactions for the thermal atomic layer deposition of CoSi on itself. The slab was cut from the crystal at rev-vdW-DF2's lattice (a = 4.419 Å), and is 7.5 Å thick, with its lowest 50% of atoms held and Co and Si outermost. In rev-vdW-DF2 it had the lowest surface energy, by only 1 to 3%, of 29 endings of 6 low-index faces that aren't polar, each in its smallest cell, at chemical potentials midway between those of the film's equilibria with its two neighbouring solids. In rev-vdW-DF2's tests of this slab with Cl, CO and an adatom, a finer k-mesh than the energies' moved an energy of adsorption by up to 0.008 eV (0.5%), a wider cell (where the site was the same) by 0.005 eV (0.3%), and more held layers by 0.01 eV (0.7%), where the percentages are of those energies' mean size. The clean slab has no moment in rev-vdW-DF2, but r²SCAN+rVV10 has a magnetic state that is 20 meV an atom lower, which isn't used.", "method": "Plane-wave PAW DFT in our DFT code. rev-vdW-DF2 made the structures and vibrations, from starts that learned potentials proposed, and r²SCAN+rVV10, optB88-vdW and RPBE are single points on those structures. optB88-vdW is close kin to rev-vdW-DF2, so their agreement shows little, and RPBE has no dispersion, so it binds large fragments too weakly. A star marks what is adsorbed. Each fragment is alone in its cell on a clean face, where a film that grows is crowded and rough. Energies are electronic, with no zero-point energy unless they say so. The slab is Co48Si48, with its lowest 48 atoms held, in a cell of 1.17 nm² by 22.5 Å, with a dipole correction. Its k-mesh is 2×2 shifted for structures and 3×3 for energies, which are extrapolated from a Gaussian smearing of 0.2 eV. Each energy had a search for lower electronic states. rev-vdW-DF2's also tested for a magnet, and the other methods have spin only where it found one. Wavenumbers are with the slab held still, so by the reduced mass the stretch of a bond to one of its atoms is too low, by up to about half where that atom is much the lighter. Reactants and products are each at their lowest found, and apart, from runs that aren't among those timed here. Atoms count as bonded within 1.22 times the sum of their covalent radii plus 0.1 Å, and hollows of different stacking aren't told apart.", "search": "The learned potential PET-MAD began 18 scans and 40 guesses with the bonds half made, and refined the lowest, which it also tried at 24 other places. Another learned potential climbed from 32 copies of the lowest tops. DFT tried 2 of the lowest paths, and a lower one may exist. Moves between sites and conformers are taken to be faster than the step. One calculator jumped between all these structures, which is the likely cause of any warning on its trajectory's energy.", "known_errors": ["Against 15 barriers of small molecules on Ru, Rh, Ir and NiAl, derived from measurements (three are those of functionals that match molecular beams, one of them RPBE), the mean absolute error was 0.41 eV (46% of the mean size) in rev-vdW-DF2, 0.50 (55%) in r²SCAN+rVV10, 0.35 (39%) in optB88-vdW and 0.16 (18%) in RPBE. On average rev-vdW-DF2 put the 7 from the gas 0.56 eV (77%) too low, the 5 splittings on the surface 0.29 eV (31%) too low and the 3 recombinations 0.28 eV (22%) too high. In rev-vdW-DF2, 29 differences between them of over 0.2 eV (0.87 on average) were 58% off, and 86% had the right sign. So rev-vdW-DF2 missed our pass mark (0.2 eV and 25%, with differences under 50% off and 85% right in sign). RPBE met it. Trends between faces are barely tested. No measured case had a halogen, a precursor or a large ligand, or was on Mo or a silicide.", "A random 162 steps were searched again on PET-MAD alone, about three times as hard and from another seed. In rev-vdW-DF2 its top was over 0.1 eV lower (about 14% of a typical barrier) in 24, and that much higher in 11. Only 10 of the lower ones were converged saddles that lead to the products, and those were at most 0.5 eV lower.", "As a test of the program alone, VASP made r²SCAN+rVV10 single points on the same structures for 1099 steps of smaller fragments without spin. Its barriers differed from our DFT code's by a mean 0.004 eV (0.6% of their mean size), and by at most 0.03."], "outcome": "The top is a saddle that was converged on DFT's forces, with a negative curvature along its mode. DFT relaxations from its two sides gave the structures before and after it. Those could stop at 0.05 eV/Å, so either may be a shelf and no true minimum.", "top_above_the_reactants_eV": {"rev-vdW-DF2": 0.26, "r²SCAN+rVV10": 0.28, "optB88-vdW": 0.28, "RPBE": 0.3, "range": "0.04 eV, 14% of their mean size (0.02 eV without RPBE)"}, "reaction_energy_eV": {"rev-vdW-DF2": -0.1, "r²SCAN+rVV10": -0.05, "optB88-vdW": -0.12, "RPBE": -0.06, "range": "0.07 eV, of values near zero (0.07 eV without RPBE)", "signs": "agree"}, "rates": {"about": "By transition-state theory, at kT/h over the highest in free energy of the top and the two sides, with no tunnelling, diffusion or count of equivalent paths. Where two fragments meet, a constant is per site, and is to be multiplied by both coverages. The adsorbate's atoms vibrate harmonically on a rigid slab, with imaginary modes and those under 50 cm⁻¹ raised to that, which understates the entropy of what is loosely bound.", "°C": [200, 300, 400], "forward": {"rev-vdW-DF2_zero_point_change_to_the_top_eV": -0.1, "rev-vdW-DF2_prefactor_over_the_top_at_300_°C_per_s": "9.3e+12", "log10_rate_constant_per_s": {"rev-vdW-DF2": [11.1, 11.5, 11.8], "r²SCAN+rVV10": [10.9, 11.4, 11.7], "optB88-vdW": [10.9, 11.3, 11.6], "RPBE": [10.7, 11.2, 11.5], "range": [0.4, 0.3, 0.3], "range_without_RPBE": [0.2, 0.2, 0.2]}}, "backward": {"rev-vdW-DF2_zero_point_change_to_the_top_eV": -0.01, "rev-vdW-DF2_prefactor_over_the_top_at_300_°C_per_s": "1.1e+13", "log10_rate_constant_per_s": {"rev-vdW-DF2": [9.3, 10.0, 10.5], "r²SCAN+rVV10": [9.6, 10.3, 10.7], "optB88-vdW": [8.9, 9.7, 10.2], "RPBE": [9.3, 10.0, 10.5], "range": [0.7, 0.6, 0.5], "range_without_RPBE": [0.7, 0.6, 0.5]}}}, "in_rev-vdW-DF2": {"apart": {"CH3CH*": "C to 1 Co and 1 Si; C to 1 Co; H to 1 Co", "CH2CH*": "C to 1 Co and 1 Si; C to 1 Co", "H*": "H to 1 Co and 1 Si"}, "along_the_path": {"before": {"eV_against_the_top_on_the_structures_mesh": -0.27, "parting_C3–H6_Å": 1.19, "bonded": "C to 1 Co and 1 Si; C to 1 Co; H to 1 Co"}, "top": {"eV_against_the_top_on_the_structures_mesh": 0.0, "parting_C3–H6_Å": 1.78, "bonded": "C to 1 Co and 1 Si; C to 1 Co; H to 1 Co"}, "after": {"eV_against_the_top_on_the_structures_mesh": -0.11, "parting_C3–H6_Å": 2.43, "bonded": "C to 1 Co and 1 Si; C to 1 Co; H to 2 Co"}}, "at_the_top": {"bonds_to_the_slab_Å": {"C1–Si(s)": [1.87], "C1–Co(s)": [2.08], "C3–Co(s)": [2.12], "H6–Co(s)": [1.5]}, "own_bonds_Å": {"C1–H2": 1.1, "C1–C3": 1.41, "C3–H4": 1.09, "C3–H5": 1.09}, "bader_charge_e": -0.84, "bader_charges_e": {"C1": -0.8, "H2": 0.04, "C3": -0.09, "H4": 0.04, "H5": 0.05, "H6": -0.07}, "work_function_eV": {"clean": 4.79, "with_it": 4.49}, "d_band_centre_of_the_bonded_atoms_when_clean_eV": -1.05, "largest_move_of_a_slab_atom_Å": 0.23, "wavenumbers_cm-1": "530i 145 237 318 370 462 553 785 906 971 1020 1188 1261 1436 1935 3001 3006 3079", "structure_Å": "C1 0.00 0.00 1.54; H2 -0.93 -0.43 1.93; C3 0.45 1.21 2.11; H4 -0.10 1.63 2.95; H5 1.51 1.47 2.08; H6 -0.11 2.60 1.14; Si(s) 0.88 -0.81 0.10; Co(s) -0.22 1.51 0.12"}}, "run_times": ["a search for a fragment's poses with the learned potential PET-MAD (102 atoms): 283 s on 16 vCPUs (AMD EPYC).", "a search for a step's saddles with the learned potential PET-MAD (102 atoms): 1,515 s on 16 vCPUs (AMD EPYC).", "rev-vdW-DF2 search for a saddle and its ends in our DFT code, with the learned potential PET-MAD choosing the steps (102 atoms): 692 s on 16 vCPUs (AMD EPYC).", "rev-vdW-DF2 relaxation of a slab in our DFT code (96 atoms): 26 s on 16 vCPUs (AMD EPYC).", "rev-vdW-DF2 single point on a slab in our DFT code, with a search for lower electronic states, 3 runs (96 to 102 atoms): 20 to 541 s each on 16 vCPUs (AMD EPYC).", "r²SCAN+rVV10 single point on a slab in our DFT code, with a search for lower electronic states, 2 runs (96 to 102 atoms): 140 to 242 s each on 16 vCPUs (AMD EPYC).", "optB88-vdW single point on a slab in our DFT code, with a search for lower electronic states, 2 runs (96 to 102 atoms): 38 to 67 s each on 16 vCPUs (AMD EPYC).", "RPBE single point on a slab in our DFT code, with a search for lower electronic states, 2 runs (96 to 102 atoms): 33 to 61 s each on 16 vCPUs (AMD EPYC).", "searches for saddles and their ends with a learned potential, and not DFT (102 atoms): 27 s on one shared H100.", "rev-vdW-DF2 force constants of an adsorbate by finite differences in our DFT code (102 atoms): 737 s on 16 vCPUs (AMD EPYC)."]}